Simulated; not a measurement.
{"formula": "MgZn2S3", "space_group": "Cmc2_1", "property": "refractive index and optical absorption", "method": {"name": "r²SCAN by independent particles, moved to HSE06's gap, without excitons, local fields, phonons or spin–orbit coupling", "program": "dft", "known_error": "In our tests on 54 crystals with direct gaps over 1.2 eV, it missed the refractive index measured below the gap by 3% on average, while Abbe numbers were about a quarter too high, and absorption near the edge was often only half the measured."}, "notes": ["The onsets share the error of HSE06's gap. In our tests on 150 semiconductors to which it gave 1 to 4 eV, HSE06 missed the measured gap by 0.3 eV on average, and was up to about 1 eV too narrow in ionic ones.", "The remaining notes are on the crystal's structure and ground state.", "The gap in r²SCAN is typically 20 to 30% too narrow, by our tests."], "structure": {"cell": {"a": 11.644, "b": 6.723, "c": 6.317}, "sites": [["Mg", "4a", 0, 0.1704, 0], ["Zn", "8b", 0.1686, 0.3349, 0.4986], ["S", "4a", 0, 0.1779, 0.6125], ["S", "8b", 0.1726, 0.3394, 0.1278]], "relaxed_in": "r²SCAN", "starting_structure": "a calculated one from the Alexandria database"}, "values": {"refractive_index_at_long_wavelengths": 2.17, "electronic_permittivity": 4.71, "refractive_index_at_589_nm": 2.24, "refractive_index_at_589_nm_by_polarisation": {"along a": 2.24, "along b": 2.24, "along c": 2.26}, "birefringence_at_long_wavelengths": 0.016, "birefringence_at_589_nm": 0.019, "abbe_number": 22, "onset_of_direct_absorption_at_1_per_μm_eV": 3.86, "onset_above_band_gap_eV": 0.03, "onset_of_direct_absorption_at_10_per_μm_eV": 4.99, "direct_absorption_at_589_nm_per_μm": 0, "efficiency_of_an_ideal_solar_cell_0.5_μm_thick_by_direct_absorption_percent": 0.1}, "ground_state": {"method": "r²SCAN", "program": "dft", "energy_above_hull_meV_per_atom": 17, "magnetic_order": "none"}, "notes_on_the_results": {"notes": ["Every transition is moved up by 0.58 eV, which makes the least direct gap 3.83 eV, as in HSE06. That is also its band gap.", "The transition across r²SCAN's least direct gap, at Γ, is allowed: its Kane energy 2|p|²/m is 11.07 eV, as a mean over polarisations (10 along a, 10 along b and 12 along c). That is summed over the 3 transitions within about 0.03 eV of the lowest.", "The polarisations' onsets lie close together: their spread, from where one reaches 1 per μm to where all do, is 0.02 eV.", "Up to 11 eV, the mean ε₂, smoothed, has a peak of 9.6 at 6.9 eV."]}, "run_times": {"this_property": ["HSE06 single point (12 atoms, 3×3×3 k-mesh): 10 s on 16 vCPUs (AMD EPYC).", "r²SCAN single point with independent-particle optics, 2 runs (12 atoms, 72 k-points): 19 s (1 k-point for the optics, 23 empty bands) and 3.7 min (48 empty bands) on 4 vCPUs (AMD EPYC).", "Together these used 19 vCPU-minutes."]}}